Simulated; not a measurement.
{"material": "amorphous SiO₂/largely crystalline HfO₂ with an oxide layer of 50% Ge and 50% Li, at 3.6×10¹⁴ cations/cm²", "family": "thinner and thicker dipole layers between amorphous silica and largely crystalline hafnia", "design": {"dopant": "Li", "codopant": "Ge", "share": 50, "cations": 4}, "added_cations_1e14_per_cm2": {"Ge": 1.81, "Li": 1.81}, "method": "Learned potentials made this structure. NEP89 quenched the two films, and PET-MAD relaxed them, and then, with every mass set to 25 u, melted the middle of the stack at 5000 K, held it at 3200 K for 4.5 ps, cooled it to 1400 K in 9 ps and then to 100 K, and relaxed it. r²SCAN at 500 eV (PAW, Γ point, dipole correction) then relaxed it for up to 12 steps, towards 0.12 eV/Å. Atoms tagged 0 stayed where the potentials put them, and those tagged 2 moved as one body. The undoped stacks' and crystalline oxides' values were calculated beforehand in the DFT code, with the same PAW files. A threshold shift is the vacuum step of a blank, which is the same stack with a layer of HfO₂, less this stack's. The blank's layer has as many cations as this one. What HSE06 adds to the blank is taken from a blank with eight. No cell was tested for whether bonds still join the silica to the hafnia.", "check_against_measurements": "At this dose the method failed its check. With La, Al and Y, mean shifts from the blank were 0.165 V off, where predicting no shift gives 0.166, though the three came out in the measured order. From the stack with no layer, which wasn't the check's zero, they were 0.05 V off. The measured values were interpolated or scaled from other doses, and the other elements and quantities are unchecked at this one. No measured shift was compared for Ge. No measured shift was compared for Li.", "limits": "There is no silicon channel, gate metal or fixed charge, and the layer was put at the interface by hand. The potentials have no explicit long-range electrostatics. PET-MAD's energies favour large dipoles more than r²SCAN's do, so it probably exaggerates differences between layers. The slab's free faces can set its gap. The melt's height is fixed by an assumed volume for each oxide, which the added thickness mostly repeats.", "note": "This is one small glass. Its step scatters from glass to glass by 0.6 to 1.2 V, depending on the layer, so only the mean of many is a prediction. A state's shares are as the DFT code divides it among the atoms, and another division would give other shares.", "zero_of_the_shifts": "The blank only adds HfO₂ to HfO₂, which should shift nothing, yet its vacuum step lies 0.21 ± 0.05 V from that of the stack with no layer, for an unknown cause. So the zero of these shifts is unsure by about that much, and those from the blank were mostly more negative than the measured ones.", "threshold_shift_of_all_cells_V": {"mean": -0.476, "standard_error": 0.076, "cells": 126, "mean_from_the_stack_with_no_layer": -0.257}, "r2SCAN": {"vacuum_step_hafnia_less_silica_eV": -0.628, "slab_gap_eV": 4.383, "highest_filled_state_shares": {"Si": 0.0, "O": 0.95, "Hf": 0.05, "Ge": 0.0, "Li": 0.0}, "lowest_empty_state_shares": {"Si": 0.04, "O": 0.5, "Hf": 0.34, "Ge": 0.12, "Li": 0.0}, "threshold_shift_V": -1.065, "largest_force_left_eV_per_angstrom": 0.09, "dopants": {"Ge": {"effective_coordination_number": 3.97, "oxygen_bond_angstrom": 1.754, "share_of_its_oxygens_on_Si": 0.5, "share_of_its_oxygens_on_Hf": 0.5}, "Li": {"effective_coordination_number": 3.0, "oxygen_bond_angstrom": 1.994, "share_of_its_oxygens_on_Si": 0.43, "share_of_its_oxygens_on_Hf": 1.0}}, "Si_O_Si_bridges": 39, "oxygens_on_one_Si": 18, "O_O_bonds": 0}, "structure_from_the_learned_potentials": {"cell_angstrom": [10.5, 10.5, 27.0], "elements": "Si Si O O O Si O Si Si O O Si O O Si O O O O O O Si O O Si Si Si Si O O O Si O O O O Si O Si O O O O O Si O O O Si O O Si O Si O O Si O O O Si O Si O O O O O Si O Si O Hf O Hf O O O O O O O O O Hf Hf Hf Hf O O O O O O O Hf Hf Hf O O O O O Hf Hf O O O O Hf O Hf O O O Hf O Hf Hf O Hf O O Hf O O O O Hf Hf Hf O Hf O O O O O Hf O Hf O O O Ge O Ge O O O Li O Li", "tags": "110100111011100001001011010000100110001000000011011111000101111100111011111111111121212121222112112221222221222212122122121212212121112121111222111111111", "positions_angstrom": [[2.323, 9.588, 17.446], [5.72, 7.503, 9.382], [6.332, 1.3, 5.055], [2.883, 3.228, 10.336], [5.314, 8.679, 8.263], [4.929, 1.329, 5.909], [4.518, 1.962, 11.712], [7.289, 3.514, 10.262], [1.672, 0.01, 12.961], [9.841, 3.925, 6.782], [5.673, 3.91, 10.309], [6.948, 0.749, 11.776], [0.453, 4.022, 11.293], [1.359, 10.039, 5.302], [8.41, 9.022, 7.25], [3.289, 8.158, 5.482], [5.456, 6.79, 6.279], [8.139, 4.227, 11.463], [3.045, 9.826, 7.495], [9.927, 9.384, 6.82], [4.391, 6.63, 9.887], [8.284, 3.799, 7.244], [2.394, 5.61, 18.05], [5.62, 10.291, 11.669], [10.483, 0.13, 5.947], [10.11, 8.47, 12.54], [7.74, 1.018, 5.83], [6.879, 6.454, 6.973], [4.402, 2.863, 5.989], [0.426, 1.409, 6.817], [0.363, 9.892, 12.242], [3.821, 6.833, 6.261], [3.861, 0.31, 5.219], [4.819, 1.709, 15.729], [9.42, 2.602, 18.3], [8.003, 7.577, 6.644], [0.567, 2.962, 7.209], [3.082, 6.84, 7.74], [1.396, 3.838, 9.994], [7.867, 2.301, 6.816], [8.279, 9.181, 8.842], [9.19, 0.723, 5.076], [6.716, 6.516, 8.592], [3.444, 5.372, 5.635], [4.472, 10.071, 8.268], [1.948, 3.514, 6.634], [9.107, 8.552, 13.818], [4.071, 0.18, 9.679], [2.856, 9.693, 5.865], [0.854, 7.409, 12.854], [7.217, 1.927, 10.671], [3.354, 5.784, 8.895], [6.65, 8.076, 10.57], [6.904, 4.583, 16.151], [8.104, 3.951, 8.836], [0.556, 2.949, 8.827], [3.469, 4.04, 6.584], [6.866, 1.34, 13.307], [7.447, 10.14, 6.612], [2.124, 9.635, 14.213], [4.31, 3.452, 11.149], [1.45, 1.544, 13.441], [0.208, 1.893, 14.457], [2.087, 4.777, 14.526], [3.98, 4.497, 8.09], [5.157, 0.792, 7.443], [1.935, 5.381, 9.594], [8.094, 10.19, 11.362], [4.222, 0.453, 11.241], [7.414, 4.981, 6.548], [8.104, 8.852, 10.446], [9.316, 8.021, 11.152], [7.704, 6.84, 17.767], [3.687, 9.696, 16.594], [5.869, 9.202, 16.684], [4.124, 4.423, 12.404], [5.831, 0.168, 18.024], [7.437, 3.084, 16.338], [10.227, 7.573, 15.862], [2.38, 8.187, 18.275], [3.802, 6.971, 13.455], [8.124, 5.675, 16.18], [2.411, 9.601, 21.936], [6.173, 5.268, 17.556], [2.409, 2.917, 20.41], [2.037, 4.135, 16.619], [5.909, 8.166, 20.416], [9.39, 9.437, 15.787], [4.159, 6.762, 19.93], [2.404, 0.431, 18.311], [9.411, 9.597, 21.941], [7.659, 9.284, 20.123], [2.409, 1.54, 21.883], [9.481, 7.617, 18.328], [0.815, 2.379, 15.959], [4.161, 0.251, 21.508], [3.524, 8.41, 14.801], [7.595, 1.63, 17.706], [2.41, 6.791, 21.886], [0.66, 9.284, 20.12], [0.662, 6.763, 19.929], [5.325, 9.645, 14.646], [0.659, 4.034, 20.118], [5.91, 2.917, 20.411], [7.661, 0.25, 21.509], [2.407, 4.349, 21.937], [7.658, 6.764, 19.93], [4.822, 7.369, 16.108], [4.158, 1.513, 19.927], [7.66, 5.5, 21.509], [0.662, 1.512, 19.925], [9.41, 2.916, 20.41], [7.241, 0.328, 15.918], [5.911, 4.345, 21.94], [7.666, 8.348, 16.41], [4.159, 5.501, 21.511], [7.661, 1.512, 19.926], [0.67, 6.28, 14.583], [0.66, 5.5, 21.508], [9.41, 6.787, 21.883], [0.402, 1.281, 17.8], [4.16, 4.035, 20.122], [5.905, 7.819, 18.295], [9.41, 8.166, 20.414], [2.163, 7.281, 15.793], [4.163, 9.287, 20.119], [9.41, 1.536, 21.879], [9.898, 0.559, 14.79], [2.411, 8.167, 20.413], [4.281, 1.501, 17.772], [0.661, 0.251, 21.506], [9.183, 0.221, 17.532], [4.342, 6.22, 17.706], [0.844, 9.798, 16.811], [5.909, 9.595, 21.945], [5.805, 2.667, 18.339], [9.41, 4.347, 21.938], [2.506, 2.819, 18.095], [4.163, 5.175, 14.227], [3.942, 4.724, 16.286], [0.801, 6.922, 17.6], [5.911, 1.535, 21.878], [7.66, 4.035, 20.12], [5.907, 6.786, 21.886], [5.994, 0.834, 14.749], [6.076, 4.838, 14.777], [9.599, 4.159, 12.437], [9.736, 2.882, 13.619], [9.587, 5.517, 13.521], [0.387, 5.255, 16.524], [2.55, 6.95, 11.996], [2.9, 10.378, 11.908], [8.261, 6.712, 14.455]]}, "structure_after_r2SCAN": {"cell_angstrom": [10.5, 10.5, 27.0], "elements": "Si Si O O O Si O Si Si O O Si O O Si O O O O O O Si O O Si Si Si Si O O O Si O O O O Si O Si O O O O O Si O O O Si O O Si O Si O O Si O O O Si O Si O O O O O Si O Si O Hf O Hf O O O O O O O O O Hf Hf Hf Hf O O O O O O O Hf Hf Hf O O O O O Hf Hf O O O O Hf O Hf O O O Hf O Hf Hf O Hf O O Hf O O O O Hf Hf Hf O Hf O O O O O Hf O Hf O O O Ge O Ge O O O Li O Li", "tags": "110100111011100001001011010000100110001000000011011111000101111100111011111111111121212121222112112221222221222212122122121212212121112121111222111111111", "positions_angstrom": [[2.556, 9.392, 17.077], [5.742, 7.507, 9.392], [6.332, 1.3, 5.055], [2.925, 3.099, 10.213], [5.314, 8.679, 8.263], [4.929, 1.329, 5.909], [4.448, 1.83, 11.738], [7.346, 3.39, 10.195], [1.797, -0.255, 12.758], [9.841, 3.925, 6.782], [5.716, 3.628, 10.194], [7.189, 0.669, 11.561], [0.52, 3.943, 11.246], [1.359, 10.039, 5.302], [8.41, 9.022, 7.25], [3.289, 8.158, 5.482], [5.456, 6.79, 6.279], [8.126, 4.086, 11.442], [3.045, 9.826, 7.495], [9.927, 9.384, 6.82], [4.407, 6.63, 9.882], [8.284, 3.799, 7.244], [2.618, 5.414, 17.681], [5.847, 10.287, 11.339], [10.483, 0.13, 5.947], [10.367, 8.224, 12.19], [7.74, 1.018, 5.83], [6.879, 6.454, 6.973], [4.402, 2.863, 5.989], [0.426, 1.409, 6.817], [0.656, 9.619, 11.801], [3.821, 6.833, 6.261], [3.861, 0.31, 5.219], [4.94, 1.608, 15.365], [9.643, 2.41, 17.881], [8.003, 7.577, 6.644], [0.567, 2.962, 7.209], [3.082, 6.84, 7.74], [1.458, 3.777, 9.965], [7.867, 2.301, 6.816], [8.279, 9.181, 8.842], [9.19, 0.723, 5.076], [6.716, 6.516, 8.592], [3.444, 5.372, 5.635], [4.472, 10.071, 8.268], [1.948, 3.514, 6.634], [9.417, 8.37, 13.489], [3.971, 0.12, 9.679], [2.856, 9.693, 5.865], [1.083, 7.137, 12.44], [7.486, 1.781, 10.418], [3.378, 5.783, 8.889], [6.716, 7.999, 10.578], [7.104, 4.431, 15.785], [8.104, 3.951, 8.836], [0.556, 2.949, 8.827], [3.469, 4.04, 6.584], [7.015, 1.369, 13.019], [7.447, 10.14, 6.612], [1.96, 9.366, 14.082], [4.34, 3.284, 11.05], [1.571, 1.319, 13.074], [0.379, 1.703, 14.148], [2.327, 4.605, 14.183], [3.98, 4.497, 8.09], [5.157, 0.792, 7.443], [2.006, 5.345, 9.64], [8.309, 10.037, 11.345], [4.353, 0.321, 11.216], [7.414, 4.981, 6.548], [8.194, 8.721, 10.402], [9.436, 7.806, 10.889], [7.916, 6.685, 17.378], [3.882, 9.54, 16.177], [6.094, 9.035, 16.226], [4.225, 4.391, 12.176], [6.021, -0.031, 17.6], [7.591, 2.91, 15.925], [10.487, 7.357, 15.511], [2.674, 7.968, 17.862], [3.988, 6.944, 13.029], [8.382, 5.455, 15.879], [2.636, 9.412, 21.523], [6.353, 5.15, 17.152], [2.633, 2.728, 19.998], [2.281, 3.951, 16.245], [6.133, 7.977, 20.003], [9.67, 9.213, 15.45], [4.384, 6.574, 19.517], [2.634, 0.214, 17.963], [9.635, 9.408, 21.528], [7.883, 9.096, 19.711], [2.633, 1.352, 21.47], [9.696, 7.471, 17.918], [1.06, 2.164, 15.604], [4.386, 0.063, 21.095], [3.685, 8.38, 14.335], [7.81, 1.455, 17.298], [2.634, 6.602, 21.473], [0.884, 9.096, 19.708], [0.887, 6.575, 19.516], [5.478, 9.596, 14.217], [0.884, 3.846, 19.705], [6.134, 2.729, 19.998], [7.885, 0.062, 21.096], [2.631, 4.161, 21.524], [7.882, 6.576, 19.517], [5.018, 7.235, 15.591], [4.383, 1.325, 19.514], [7.884, 5.312, 21.096], [0.886, 1.324, 19.512], [9.634, 2.728, 19.997], [7.407, 0.188, 15.528], [6.135, 4.157, 21.527], [7.892, 8.156, 15.959], [4.383, 5.312, 21.098], [7.885, 1.324, 19.513], [0.938, 6.094, 14.228], [0.885, 5.312, 21.095], [9.634, 6.599, 21.47], [0.616, 1.072, 17.425], [4.384, 3.846, 19.71], [6.104, 7.671, 17.851], [9.634, 7.978, 20.002], [2.457, 7.067, 15.397], [4.387, 9.098, 19.706], [9.634, 1.348, 21.466], [10.074, 0.372, 14.465], [2.635, 7.978, 20.0], [4.482, 1.313, 17.396], [0.885, 0.063, 21.094], [9.379, 0.026, 17.153], [4.516, 6.131, 17.278], [1.037, 9.56, 16.542], [6.133, 9.406, 21.532], [6.024, 2.474, 17.933], [9.635, 4.159, 21.525], [2.725, 2.614, 17.71], [4.39, 5.217, 13.966], [4.176, 4.587, 15.939], [1.03, 6.722, 17.235], [6.135, 1.346, 21.465], [7.885, 3.846, 19.708], [6.131, 6.597, 21.473], [6.151, 0.778, 14.424], [6.307, 4.762, 14.407], [9.634, 4.036, 12.324], [9.86, 2.732, 13.444], [9.715, 5.42, 13.333], [0.631, 5.061, 16.166], [2.784, 6.677, 11.6], [3.294, 9.994, 12.097], [8.528, 6.626, 14.277]]}, "run_times": ["melt and quench of 2 cells with the learned potential PET-MAD, 64 runs (153 atoms): 1,897 to 5,195 s each on 4 vCPUs (AMD EPYC, Intel Xeon).", "r²SCAN relaxation, 127 runs (153 atoms): 91 to 842 s each on 16 vCPUs (AMD EPYC, Intel Xeon).", "HSE06 single point, 4 runs (153 atoms): 380 to 517 s each on 16 vCPUs (AMD EPYC)."]}